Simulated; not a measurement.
{"formula": "Ir3S8", "space_group": "R-3", "property": "effective masses", "method": {"name": "HSE06 without spin–orbit coupling or phonons, as the bare bands' conductivity masses, averaged over each edge's carriers at 300 K", "program": "dft"}, "notes": ["The masses are averaged over any magnetic domains, with the moments held in their order, which a real crystal may have lost at 300 K.", "Holes at 300 K, from the DFT code's levels in HSE06, without spin–orbit coupling, which isn't set up here for magnets. The sums are on a k-mesh of 2,592 points, which is filled where there are carriers. HSE06's levels were found at 579 distinct points, and give a gap of 0.77 eV.", "Spin–orbit coupling on its heavy atoms can change the masses markedly.", "The remaining notes are on the crystal's structure and ground state.", "The ground state's two gaps alone don't show whether spin–orbit coupling has inverted the bands."], "caution": "Some of these results are doubtful; see the notes after them.", "structure": {"cell": {"a": 7.993, "c": 9.965}, "sites": [["Ir", "9d", 0.5, 0, 0.5], ["S", "6c", 0, 0, 0.1283], ["S", "18f", 0.0208, 0.264, 0.3679]], "relaxed_in": "r²SCAN", "starting_structure": "a calculated one from the Materials Project"}, "values": {"electron_mass_mₑ": 0.96, "electron_mass_in_the_lightest_direction_mₑ": 0.66, "electron_mass_in_the_heaviest_direction_mₑ": 14, "electron_density_of_states_mass_mₑ": 2.0, "effective_density_of_conduction_states_at_300_K_per_cm3": 7.3e+19, "hole_mass_mₑ": 2.0, "hole_mass_in_the_lightest_direction_mₑ": 1.6, "hole_mass_in_the_heaviest_direction_mₑ": 3.2, "hole_density_of_states_mass_mₑ": 3.9, "effective_density_of_valence_states_at_300_K_per_cm3": 2e+20}, "ground_state": {"method": "r²SCAN", "program": "dft", "energy_above_hull_meV_per_atom": 0, "magnetic_order": "antiferromagnetic"}, "notes_on_the_results": {"notes": ["Electrons at 300 K, from the DFT code's levels in HSE06, without spin–orbit coupling, which isn't set up here for magnets. The sums are on a k-mesh of 3,888 points, which is filled where there are carriers. HSE06's levels were found at 180 distinct points, and give a gap of 0.77 eV.", "Over all their valleys, the conductivity mass is 0.66 mₑ in the ab plane and 13.7 along c, with a harmonic mean of 0.96. The density-of-states mass is 2.04 mₑ, and so the complexity factor is 3.1, which is that mass over the conductivity mass's harmonic mean in all three directions, both unrounded, to the power 3/2. Among the calculated states within 0.1 eV of the edge, the next band of its spin lies at least 0.37 eV higher at the same wavevector.", "The magnetic cell is twice as large as the crystal's primitive cell. That folds the bands, so the next band can be the same one, brought from another wavevector.", "Over all their valleys, the conductivity mass is 1.64 mₑ in the ab plane and 3.24 along c, with a harmonic mean of 1.96. The density-of-states mass is 3.93 mₑ, and so the complexity factor is 2.8, which is that mass over the conductivity mass's harmonic mean in all three directions, both unrounded, to the power 3/2. Among the calculated states within 0.1 eV of the edge, the next band of its spin lies at least 0.87 eV lower at the same wavevector.", "The remaining notes are on the crystal's structure and ground state.", "Learned potentials relaxed some other structures of this formula and put them higher, and DFT didn't calculate them, so one may still be lower.", "DFT often gives a metal weak moments that the real one lacks, so this one's may not be real.", "The ground state's bands, in r²SCAN, touch or overlap only slightly, and that functional can close a real gap."], "on_the_method": {"known_error": "We have no test on magnets or on so narrow a gap, and in our tests on 15 crystals without moments and with gaps over 1 eV, HSE06's electron masses were typically 10% from the measured ones, while holes' are less sure."}}, "run_times": {"this_property": ["HSE06 single point with band energies, 104 runs (22 atoms, 50 k-points, spin-polarised): from 3.9 min (bands at 4 k-points) to 31 min (bands at 8 k-points) on 16 vCPUs, summing to 14 h.", "PBEsol+U single point (22 atoms, 2×2×2 k-mesh, spin-polarised): 13 s on 4 vCPUs (AMD EPYC).", "HSE06 single point (22 atoms, 50 k-points, spin-polarised): 4.6 min on 16 vCPUs (Intel Xeon).", "Together these used 230 vCPU-hours."]}}